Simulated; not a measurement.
{"formula": "Be2SeS", "space_group": "I-42d", "property": "dielectric response", "method": {"name": "r²SCAN perturbation theory, at 0 K", "program": "dft", "known_error": "In our tests against measurements, in r²SCAN, electronic permittivities of main-group and closed-shell compounds were typically 4% too high (65 crystals), and static ones under 20 were 4% off (85, mostly measured at room temperature)."}, "notes": ["The indices and the reflectance, at normal incidence, hold well below the gap and above the vibrations, and the polarisability is by Clausius and Mossotti's relation. A single permittivity is a mean over directions, and the single index and the reflectance follow from the mean electronic permittivity. The principal indices are listed lowest first, and the birefringence is their spread.", "Tensors have x along a and y in the plane of a and b, and a Born tensor is that of the atom at its site's listed position, with a row for each direction of the field.", "The listed frequencies are harmonic, at Γ and transverse, with each degenerate set given once. Stability away from Γ wasn't calculated.", "The static permittivity is for a cell that keeps its shape, so it leaves out any part from a piezoelectric strain.", "The remaining notes are on the crystal's structure and ground state.", "The gap in r²SCAN is typically 20 to 30% too narrow, by our tests."], "caution": "Some of these results are doubtful; see the notes after them.", "structure": {"cell": {"a": 5.015, "c": 10.022}, "sites": [["Be", "8d", 0.268, 0.25, 0.125], ["Se", "4a", 0, 0, 0], ["S", "4b", 0, 0, 0.5]], "relaxed_in": "r²SCAN", "starting_structure": "a calculated one from the Alexandria database"}, "values": {"static_permittivity": 7.31, "electronic_permittivity": 5.29, "ionic_permittivity": 2.03, "refractive_index": 2.3, "principal_refractive_indices": [2.299, 2.299, 2.3], "birefringence": 0.001, "reflectance_below_the_gap": 0.155, "electronic_polarisability_Å3_per_formula_unit": 8.85, "static_permittivity_tensor": [[7.32, 0, 0], [0, 7.32, 0], [0, 0, 7.31]], "electronic_permittivity_tensor": [[5.28, 0, 0], [0, 5.28, 0], [0, 0, 5.29]], "born_charges_e": [{"site": "Be", "mean": 1.65, "tensor": [[1.66, 0, 0], [0, 1.65, -0.01], [0, 0.01, 1.64]]}, {"site": "Se", "mean": -1.52, "tensor": [[-1.54, 0, 0], [0, -1.54, 0], [0, 0, -1.48]]}, {"site": "S", "mean": -1.78, "tensor": [[-1.77, -0.01, 0], [0.01, -1.77, 0], [0, 0, -1.81]]}], "infrared_active_frequencies_cm-1": [167, 224, 244, 283, 462, 485, 505, 535, 535], "permittivity_that_each_adds": [0.0, 0.0, 0.0, 0.0, 0.02, 0.05, 0.08, 1.28, 0.59], "other_optical_frequencies_cm-1": [193, 329, 510, 551, 554, 637], "highest_polar_longitudinal_frequency_cm-1": 627}, "ground_state": {"method": "r²SCAN", "program": "dft", "energy_above_hull_meV_per_atom": 10, "magnetic_order": "none"}, "notes_on_the_results": {"notes": ["The k-mesh may be coarse for the vibrations. It wasn't refined further, since a small error in their forces would change the static permittivity by under 4%.", "Of the 2.03 that the ions add to the mean permittivity, 1.28 comes from the vibration at 535 cm⁻¹ (kinetic energy 80% Be and 18% S) and 0.59 from that at 535 cm⁻¹ (80% Be and 18% S). The polar vibrations' mean frequency, weighted by what each adds and taken over inverse squares, is 533 cm⁻¹.", "The lowest optical vibration's kinetic energy is 87% Se, and the highest one's 100% Be."]}, "run_times": {"this_property": ["r²SCAN DFPT Γ-point phonons, permittivity and Born charges with their ground state (8 atoms, 75 k-points, 75-point k-mesh for the density and further k-points of its own for the field's response): 25 s on 4 vCPUs (AMD EPYC)."]}}